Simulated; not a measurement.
{"formula": "Ni2NbAl", "space_group": "Fm-3m", "property": "relaxed structure and ground state", "method": {"name": "BEEF-vdW", "program": "VASP 6.6.1", "in_general": "The crystal is relaxed with density functional theory in VASP, a plane-wave PAW code, using BEEF-vdW, a nonlocal van der Waals functional that was trained on molecules, solids and surfaces, with spin. DFT starts from a learned potential's guess (PET-MAD or PET-OMat) where that lies near the starting structure, and from the starting structure too where the guess goes far. A few collinear magnetic orders are tried wherever a moment survives, and the relaxation keeps the starting symmetry unless such an order lowers it. All this is at 0 K, for perfectly ordered crystals, without zero-point energy, spin–orbit coupling or a Hubbard U. VASP gives the energies, forces and stresses, and our own optimiser moves the atoms and the cell, with the stress corrected for the finite cutoff."}, "values": {"volume_Å3_per_atom": 13.59, "density_g_per_cm3": 7.25, "formation_energy_eV_per_atom": -0.439, "band_gap_eV": 0.0, "magnetic_order": "none"}, "structure": {"cell": {"a": 6.013}, "sites": [["Ni", "8c", 0.25, 0.25, 0.25], ["Nb", "4a", 0, 0, 0], ["Al", "4b", 0.5, 0.5, 0.5]], "relaxed_in": "BEEF-vdW", "starting_structure": "a calculated one from the Materials Project", "before_relaxation": {"space_group": "Fm-3m", "cell": {"a": 5.961}, "sites": [["Ni", "8c", 0.25, 0.25, 0.25], ["Nb", "4a", 0, 0, 0], ["Al", "4b", 0.5, 0.5, 0.5]]}}, "notes_on_the_results": {"notes": ["Relaxed Ni₂NbAl: space group Fm-3m, 4 atoms in the primitive cell, 13.59 Å³ per atom, 7.25 g/cm³", "Neighbours: Ni has 4 Al at 2.60 Å, 4 Nb at 2.60 Å and 6 Ni at 3.01 Å. Nb has 8 Ni at 2.60 Å and 6 Al at 3.01 Å. Al has 8 Ni at 2.60 Å and 6 Nb at 3.01 Å.", "Formation energy: −0.439 eV per atom, from ferromagnetic fcc Ni (space group Fm-3m), bcc Nb (space group Im-3m) and fcc Al (space group Fm-3m).", "Magnetism: no moments. No lower state came from starting with parallel spins.", "Band gap (BEEF-vdW): none, so it is a metal. The density of states at the Fermi level, averaged over about 0.1 eV, is 0.59 per eV per atom."]}, "run_times": {"this_calculation": ["VASP, BEEF-vdW single point, 3 runs (4 atoms, light settings): from 21 s (432 k-points) to 41 s (432 k-points, spin-polarised) on 16 vCPUs, summing to 86 s.", "The learned potential PET-OMat, finite-difference Hessian to precondition DFT's relaxation, 2 runs (4 atoms): 8 s each on 4 vCPUs (Intel Xeon).", "VASP, BEEF-vdW relaxation, 2 runs (4 atoms): 67 s (7×7×7 k-mesh, 2 steps) and 2.2 min (2,000 k-points, 3 steps) on 16 vCPUs.", "VASP, BEEF-vdW single point with band energies (4 atoms, 9×9×9 k-mesh, bands at 83 k-points): 39 s on 16 vCPUs (Intel Xeon).", "Together these used 88 vCPU-minutes."]}}